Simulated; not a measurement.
{"material": "P6₃/mmc Ti₂GaN(0001) on P6₃/mmc VP(10-10)", "family": "joints between two conductors", "design": {"substrate": "VP", "film": "Ti2GaN", "fit": 1}, "method": "One abrupt interface between two stoichiometric slabs in vacuum, at 0 K, with the film strained to the substrate. Indices are on the axes of each space group's standard setting. Each crystal was relaxed beforehand in r²SCAN+rVV10 in VASP. The learned potential PET-MAD ranked its faces and endings, and with D3 chose the arrangement, and but for magnetic metals and some other magnets set the film's thinning and inner displacements and each slab's far face, which DFT holds as they are. r²SCAN+rVV10 in our DFT code (PAW, 480 eV, dipole correction) relaxed up to 6 Å on each side of the interface, and the same atoms of each slab alone, for up to three pairs of endings. The values are those of the pair with the highest work of separation less the cost of its two cuts, which is the potential's less what the bare slabs gain in DFT.", "check_against_measurements": {"summary": "The works were compared with published values for 30 pairs. The 6 pairs of solid elements, whose values rest on estimated surface energies, were 0.27 J/m² off (root mean square), but the 24 of a metal on a carbide, nitride or boride, mostly measured as liquid drops and then raised by 28% (the median by which the solid metals' calculated surface energies exceed their liquids' measured surface tensions), were 1.3 J/m² too high on average, and their differences hardly beat predicting none (1.15 against 1.26 J/m²). The work functions of 41 faces, nearly all of elements, were 0.31 eV off, and 0.11 eV too low on average. Works between other compounds, and the distance, are unchecked. About a fifth of the library was added after this comparison: most of its magnets, ordered alloys and semimetals, every crystal of over 24 atoms, and those with Pr, Nd or a noble gas.", "properties": {"work of separation": {"bar": "missed, with an error in a change of 1.18 J/m², against a bar of 0.45 and 1.44 for predicting no change", "least_change_taken_as_resolved": "1.45 J/m²"}, "contact potential": {"bar": "missed, with an error in a change of 0.41 eV, against a bar of 0.30 and 0.82 for predicting no change", "least_change_taken_as_resolved": "0.45 eV"}}}, "warnings": ["Nothing tests how far the two crystals would react in time, or whether this interface could be grown. Other faces, endings or oxygen contents can give very different values."], "substrate": {"formula": "VP", "space_group": "P6_3/mmc", "lattice_lengths_A": [3.137, 3.137, 6.195], "face": "(10-10)", "cells_in_the_ending": 1, "outer_planes_before_relaxing": "P, V₂ at 0.9 Å, P at 1.8 Å, P at 2.7 Å", "on_the_relaxed_bare_face": "each element's outermost atom lies at a depth of 0.0 Å for P and 1.0 Å for V", "bare_work_function_eV": 4.9}, "film": {"formula": "Ti2GaN", "space_group": "P6_3/mmc", "lattice_lengths_A": [2.993, 2.993, 13.243], "face": "(0001)", "cells_in_the_ending": 1, "outer_planes_before_relaxing": "Ti, N at 1.2 Å, Ti at 2.3 Å", "on_the_relaxed_bare_face": "each element's outermost atom lies at a depth of 0.0 Å for Ti, 1.1 Å for N and 4.4 Å for Ga", "note": "The lattice lengths are the unstrained crystal's, and the bare levels the strained film's.", "bare_work_function_eV": 4.9}, "fit": "12 cells of Ti₂GaN(0001) on 5 of VP(10-10), with [11-20] along [0001], in 97.2 Å² and 196 atoms; the film is strained by +3.5% and +0.9% in the plane and −1.2% along its normal", "values": {"work_of_separation_J_per_m2": 3.88, "shortest_distance_across_A": 2.27, "contact_potential_eV": -0.01}, "standard_errors": {}, "definitions": {"work_of_separation_J_per_m2": "The energy to part the interface into two relaxed slabs, with the film still strained.", "shortest_distance_across_A": "The shortest distance between an atom of the substrate and one of the film.", "contact_potential_eV": "The film's work function less the substrate's, on the bare faces that join."}, "search": ["the learned potential PET-MAD, with D3's dispersion, relaxed 32 placings of 2 pairs of endings, and has a work of separation of 4.33 J/m² for this one", "VP ends, before relaxing and in one cell of its face, in P, V₂ at 0.9 Å, P at 1.8 Å, P at 2.7 Å", "Ti₂GaN ends, before relaxing and in one cell of its face, in Ti, N at 1.2 Å, Ti at 2.3 Å"], "other_endings": [], "bonding": "shortest distance across 2.27 Å (Ti–P, the film's atom first); contacts within 1.17 times their covalent radii and 0.7 Å of both atoms' shortest: Ti–P 13.4 per nm² at 2.27–2.71 Å, Ti–V 16.5 per nm² at 2.79–3.29 Å", "structure": {"cell_A": [[0.0, 6.195, 0.0], [-15.686, 0.0, 0.0], [0.0, 0.0, 38.4]], "symbols": "P V V P P V V P P V V P P V V P P V V P P V V P P V V P P V V P P V V P P V V P P V V P P V V P P V V P P V V P P V V P P V V P P V V P P V V P P V V P P V V P P V V P P V V P P V V P P V V P P V V P Ga Ti N Ti Ga Ti N Ti Ga Ti N Ti Ga Ti N Ti Ga Ti N Ti Ga Ti N Ti Ga Ti N Ti Ga Ti N Ti Ga Ti N Ti Ga Ti N Ti Ga Ti N Ti Ga Ti N Ti Ga Ti N Ti Ga Ti N Ti Ga Ti N Ti Ga Ti N Ti Ga Ti N Ti Ga Ti N Ti Ga Ti N Ti Ga Ti N Ti Ga Ti N Ti Ga Ti N Ti Ga Ti N Ti Ga Ti N Ti", "substrate_atoms": 100, "positions_from_the_learned_potential_A": [[-10.98, 1.55, 6.59], [-12.55, 0.1, 7.65], [-12.55, 2.99, 7.65], [-10.98, 4.65, 8.34], [-12.55, 1.55, 9.42], [-10.98, 6.17, 10.25], [-10.98, 3.12, 10.25], [-9.41, 4.65, 11.15], [-10.98, 1.55, 12.05], [-12.55, 0.0, 12.95], [-12.55, 3.1, 12.95], [-10.98, 4.65, 13.86], [-12.56, 1.55, 14.75], [-11.0, 0.01, 15.62], [-11.0, 3.09, 15.62], [-9.41, 4.65, 16.41], [-11.06, 1.55, 17.46], [-12.49, 6.16, 18.4], [-12.5, 3.14, 18.4], [-10.7, 4.65, 19.13], [-7.85, 1.55, 6.59], [-9.42, 0.1, 7.65], [-9.42, 2.99, 7.65], [-7.84, 4.65, 8.34], [-9.41, 1.55, 9.42], [-7.85, 6.17, 10.25], [-7.84, 3.12, 10.25], [-6.28, 4.65, 11.15], [-7.84, 1.55, 12.05], [-9.41, 0.0, 12.95], [-9.41, 3.1, 12.95], [-7.84, 4.65, 13.86], [-9.41, 1.55, 14.75], [-7.82, 0.01, 15.61], [-7.82, 3.09, 15.61], [-6.28, 4.65, 16.59], [-7.77, 1.55, 17.44], [-9.41, 0.06, 18.06], [-9.41, 3.04, 18.07], [-8.08, 4.65, 19.1], [-4.71, 1.55, 6.59], [-6.28, 0.1, 7.65], [-6.28, 2.99, 7.65], [-4.71, 4.65, 8.34], [-6.27, 1.55, 9.42], [-4.71, 6.17, 10.25], [-4.71, 3.12, 10.25], [-3.14, 4.65, 11.15], [-4.71, 1.55, 12.05], [-6.27, 0.0, 12.95], [-6.27, 3.1, 12.95], [-4.71, 4.65, 13.86], [-6.26, 1.55, 14.75], [-4.71, 0.01, 15.66], [-4.71, 3.09, 15.66], [-3.17, 4.65, 16.54], [-4.76, 1.55, 17.5], [-6.33, 6.17, 18.38], [-6.33, 3.13, 18.38], [-4.76, 4.65, 19.23], [-1.57, 1.55, 6.59], [-3.14, 0.1, 7.65], [-3.14, 2.99, 7.65], [-1.57, 4.65, 8.34], [-3.14, 1.55, 9.42], [-1.57, 6.17, 10.25], [-1.57, 3.12, 10.25], [-0.0, 4.65, 11.15], [-1.57, 1.55, 12.05], [-3.14, 0.0, 12.95], [-3.14, 3.1, 12.95], [-1.57, 4.65, 13.86], [-3.14, 1.55, 14.77], [-1.57, 0.01, 15.67], [-1.57, 3.09, 15.67], [-15.66, 4.65, 16.53], [-1.57, 1.55, 17.55], [-3.16, 6.19, 18.33], [-3.16, 3.1, 18.33], [-1.57, 4.65, 18.71], [-14.12, 1.55, 6.59], [-0.0, 0.1, 7.65], [-0.0, 2.99, 7.65], [-14.12, 4.65, 8.34], [-15.69, 1.55, 9.42], [-14.12, 6.17, 10.25], [-14.12, 3.12, 10.25], [-12.55, 4.65, 11.15], [-14.12, 1.55, 12.05], [-15.69, 0.0, 12.95], [-15.69, 3.1, 12.95], [-14.12, 4.65, 13.86], [-15.69, 1.55, 14.77], [-14.11, 0.01, 15.66], [-14.11, 3.09, 15.66], [-12.54, 4.65, 16.59], [-14.06, 1.55, 17.5], [-15.66, 6.19, 18.31], [-15.66, 3.1, 18.32], [-14.09, 4.65, 19.2], [-12.86, 0.01, 31.81], [-12.0, 4.65, 29.68], [-11.13, 0.01, 28.55], [-12.88, 0.01, 27.42], [-12.01, 4.65, 25.3], [-12.87, 0.03, 23.19], [-11.14, 0.01, 22.02], [-12.14, 4.65, 20.98], [-15.47, 1.56, 31.81], [-14.62, 0.01, 29.68], [-13.75, 1.56, 28.55], [-15.49, 1.56, 27.42], [-14.63, 0.01, 25.3], [-15.51, 1.56, 23.15], [-13.73, 1.56, 22.05], [-14.6, 0.02, 20.98], [-12.86, 3.11, 31.81], [-12.0, 1.56, 29.68], [-11.13, 3.11, 28.55], [-12.88, 3.1, 27.42], [-12.01, 1.56, 25.3], [-12.87, 3.09, 23.19], [-11.14, 3.1, 22.02], [-12.04, 1.56, 20.88], [-15.47, 4.66, 31.81], [-14.62, 3.1, 29.68], [-13.75, 4.65, 28.55], [-15.49, 4.65, 27.42], [-14.63, 3.1, 25.3], [-15.51, 4.66, 23.2], [-13.79, 4.66, 22.19], [-14.6, 3.1, 20.99], [-2.4, 0.01, 31.81], [-1.54, 4.65, 29.68], [-0.68, 0.01, 28.55], [-2.42, 0.01, 27.42], [-1.55, 4.65, 25.3], [-2.41, 0.03, 23.17], [-0.69, 0.03, 22.04], [-1.53, 4.65, 20.99], [-5.01, 1.56, 31.81], [-4.16, 0.01, 29.68], [-3.29, 1.56, 28.55], [-5.03, 1.56, 27.42], [-4.17, 0.01, 25.3], [-5.02, 1.56, 23.19], [-3.26, 1.56, 22.04], [-4.17, 0.02, 20.98], [-2.4, 3.11, 31.81], [-1.54, 1.56, 29.68], [-0.68, 3.11, 28.55], [-2.42, 3.1, 27.42], [-1.55, 1.56, 25.3], [-2.41, 3.08, 23.17], [-0.69, 3.08, 22.04], [-1.54, 1.56, 20.73], [-5.01, 4.66, 31.81], [-4.16, 3.1, 29.68], [-3.29, 4.65, 28.55], [-5.03, 4.65, 27.42], [-4.17, 3.1, 25.3], [-5.03, 4.66, 23.21], [-3.28, 4.65, 22.06], [-4.17, 3.1, 20.98], [-7.63, 0.01, 31.81], [-6.77, 4.65, 29.68], [-5.9, 0.01, 28.55], [-7.65, 0.01, 27.42], [-6.78, 4.65, 25.3], [-7.66, 0.02, 23.15], [-5.9, 0.04, 22.09], [-6.68, 4.65, 20.98], [-10.24, 1.56, 31.81], [-9.39, 0.01, 29.68], [-8.52, 1.56, 28.55], [-10.26, 1.56, 27.42], [-9.4, 0.01, 25.3], [-10.24, 1.56, 23.11], [-8.52, 1.56, 21.94], [-9.39, 6.11, 20.87], [-7.63, 3.11, 31.81], [-6.77, 1.56, 29.68], [-5.9, 3.11, 28.55], [-7.65, 3.1, 27.42], [-6.78, 1.56, 25.3], [-7.66, 3.09, 23.15], [-5.9, 3.07, 22.09], [-6.75, 1.56, 20.9], [-10.24, 4.66, 31.81], [-9.39, 3.1, 29.68], [-8.52, 4.65, 28.55], [-10.26, 4.65, 27.42], [-9.4, 3.1, 25.3], [-10.27, 4.65, 23.17], [-8.52, 4.65, 22.1], [-9.39, 3.2, 20.87]], "relaxed_positions_A": [[-10.98, 1.55, 6.59], [-12.55, 0.1, 7.65], [-12.55, 2.99, 7.65], [-10.98, 4.65, 8.34], [-12.55, 1.55, 9.42], [-10.98, 6.17, 10.25], [-10.98, 3.12, 10.25], [-9.41, 4.65, 11.15], [-10.98, 1.55, 12.05], [-12.55, 0.0, 12.95], [-12.55, 3.1, 12.95], [-10.98, 4.65, 13.86], [-12.56, 1.55, 14.75], [-11.01, 0.01, 15.64], [-11.01, 3.09, 15.64], [-9.41, 4.65, 16.44], [-11.09, 1.55, 17.49], [-12.53, 6.17, 18.42], [-12.53, 3.13, 18.42], [-10.76, 4.65, 19.16], [-7.85, 1.55, 6.59], [-9.42, 0.1, 7.65], [-9.42, 2.99, 7.65], [-7.84, 4.65, 8.34], [-9.41, 1.55, 9.42], [-7.85, 6.17, 10.25], [-7.84, 3.12, 10.25], [-6.28, 4.65, 11.15], [-7.84, 1.55, 12.05], [-9.41, 0.0, 12.95], [-9.41, 3.1, 12.95], [-7.84, 4.65, 13.86], [-9.41, 1.55, 14.75], [-7.82, 0.01, 15.64], [-7.82, 3.09, 15.64], [-6.28, 4.65, 16.62], [-7.77, 1.55, 17.48], [-9.43, 0.06, 18.14], [-9.43, 3.03, 18.15], [-8.05, 4.65, 19.15], [-4.71, 1.55, 6.59], [-6.28, 0.1, 7.65], [-6.28, 2.99, 7.65], [-4.71, 4.65, 8.34], [-6.27, 1.55, 9.42], [-4.71, 6.17, 10.25], [-4.71, 3.12, 10.25], [-3.14, 4.65, 11.15], [-4.71, 1.55, 12.05], [-6.27, 0.0, 12.95], [-6.27, 3.1, 12.95], [-4.71, 4.65, 13.86], [-6.26, 1.55, 14.76], [-4.72, 0.01, 15.69], [-4.72, 3.09, 15.69], [-3.16, 4.65, 16.54], [-4.75, 1.55, 17.53], [-6.32, 6.18, 18.43], [-6.32, 3.11, 18.43], [-4.75, 4.65, 19.25], [-1.57, 1.55, 6.59], [-3.14, 0.1, 7.65], [-3.14, 2.99, 7.65], [-1.57, 4.65, 8.34], [-3.14, 1.55, 9.42], [-1.57, 6.17, 10.25], [-1.57, 3.12, 10.25], [-0.0, 4.65, 11.15], [-1.57, 1.55, 12.05], [-3.14, 0.0, 12.95], [-3.14, 3.1, 12.95], [-1.57, 4.65, 13.86], [-3.14, 1.55, 14.78], [-1.57, 0.01, 15.67], [-1.57, 3.09, 15.67], [-15.67, 4.65, 16.52], [-1.57, 1.55, 17.6], [-3.15, 6.18, 18.37], [-3.15, 3.11, 18.38], [-1.56, 4.65, 18.73], [-14.12, 1.55, 6.59], [-0.0, 0.1, 7.65], [-0.0, 2.99, 7.65], [-14.12, 4.65, 8.34], [-15.69, 1.55, 9.42], [-14.12, 6.17, 10.25], [-14.12, 3.12, 10.25], [-12.55, 4.65, 11.15], [-14.12, 1.55, 12.05], [-15.69, 0.0, 12.95], [-15.69, 3.1, 12.95], [-14.12, 4.65, 13.86], [-15.69, 1.55, 14.78], [-14.11, 0.0, 15.68], [-14.11, 3.09, 15.68], [-12.54, 4.65, 16.61], [-14.07, 1.55, 17.51], [-15.67, 6.19, 18.34], [-15.66, 3.1, 18.34], [-14.11, 4.65, 19.22], [-12.85, 0.01, 31.88], [-12.0, 4.65, 29.74], [-11.13, 0.01, 28.61], [-12.87, 0.01, 27.48], [-12.0, 4.65, 25.36], [-12.86, 0.03, 23.24], [-11.11, 0.0, 22.09], [-12.11, 4.65, 21.04], [-15.46, 1.56, 31.88], [-14.61, 0.01, 29.74], [-13.74, 1.56, 28.61], [-15.49, 1.56, 27.48], [-14.62, 0.01, 25.36], [-15.49, 1.56, 23.21], [-13.7, 1.56, 22.07], [-14.58, 0.01, 21.01], [-12.85, 3.11, 31.88], [-12.0, 1.56, 29.74], [-11.13, 3.11, 28.61], [-12.87, 3.1, 27.48], [-12.0, 1.56, 25.36], [-12.86, 3.08, 23.24], [-11.11, 3.11, 22.09], [-11.97, 1.56, 20.9], [-15.46, 4.66, 31.88], [-14.61, 3.1, 29.74], [-13.74, 4.65, 28.61], [-15.49, 4.65, 27.48], [-14.62, 3.1, 25.36], [-15.51, 4.65, 23.26], [-13.77, 4.65, 22.24], [-14.58, 3.1, 21.01], [-2.39, 0.01, 31.88], [-1.54, 4.65, 29.74], [-0.67, 0.01, 28.61], [-2.41, 0.01, 27.48], [-1.55, 4.65, 25.36], [-2.39, 0.03, 23.22], [-0.66, 0.03, 22.08], [-1.51, 4.65, 21.0], [-5.01, 1.56, 31.88], [-4.15, 0.01, 29.74], [-3.28, 1.56, 28.61], [-5.03, 1.56, 27.48], [-4.16, 0.01, 25.36], [-5.0, 1.56, 23.25], [-3.25, 1.56, 22.08], [-4.17, 0.03, 21.01], [-2.39, 3.11, 31.88], [-1.54, 1.56, 29.74], [-0.67, 3.11, 28.61], [-2.41, 3.1, 27.48], [-1.55, 1.56, 25.36], [-2.39, 3.08, 23.22], [-0.66, 3.08, 22.08], [-1.55, 1.56, 20.77], [-5.01, 4.66, 31.88], [-4.15, 3.1, 29.74], [-3.28, 4.65, 28.61], [-5.03, 4.65, 27.48], [-4.16, 3.1, 25.36], [-5.01, 4.65, 23.28], [-3.28, 4.65, 22.12], [-4.17, 3.08, 21.01], [-7.62, 0.01, 31.88], [-6.77, 4.65, 29.74], [-5.9, 0.01, 28.61], [-7.64, 0.01, 27.48], [-6.78, 4.65, 25.36], [-7.65, 0.03, 23.22], [-5.89, 0.02, 22.16], [-6.65, 4.65, 21.03], [-10.23, 1.56, 31.88], [-9.38, 0.01, 29.74], [-8.51, 1.56, 28.61], [-10.26, 1.56, 27.48], [-9.39, 0.01, 25.36], [-10.24, 1.56, 23.19], [-8.5, 1.56, 22.01], [-9.37, 6.11, 20.93], [-7.62, 3.11, 31.88], [-6.77, 1.56, 29.74], [-5.9, 3.11, 28.61], [-7.64, 3.1, 27.48], [-6.78, 1.56, 25.36], [-7.65, 3.09, 23.22], [-5.89, 3.09, 22.16], [-6.74, 1.56, 20.96], [-10.23, 4.66, 31.88], [-9.38, 3.1, 29.74], [-8.51, 4.65, 28.61], [-10.26, 4.65, 27.48], [-9.39, 3.1, 25.36], [-10.26, 4.65, 23.25], [-8.5, 4.65, 22.19], [-9.37, 3.2, 20.93]], "largest_force_eV_per_A": 0.04}, "run_times": ["structure search with the learned potential PET-MAD and D3 (196 atoms): 336 s on 16 vCPUs (AMD EPYC).", "r²SCAN+rVV10 relaxation of a slab in our DFT code, 3 runs (96 to 196 atoms): 174 to 911 s each on 16 vCPUs (AMD EPYC).", "r²SCAN+rVV10 single point of a slab in our DFT code, 3 runs (96 to 196 atoms): 69 to 443 s each on 16 vCPUs (AMD EPYC, Intel Xeon)."]}